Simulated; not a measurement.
{"formula": "Ta3N5", "space_group": "Cmcm", "property": "the electronic and static permittivities, Born charges and optical vibrations at Γ", "method": {"name": "the dielectric response, starting from the crystal as relaxed in LDA", "program": "our DFT code", "run_in": "LDA", "as_run": ["Our DFT code calculated the response to a field and the vibrations at Γ by perturbation theory in LDA, for the relaxed crystal. The k-mesh may be coarse for the vibrations. It wasn't refined further, since a small error in their forces would change the static permittivity by under 4%."], "by_quantity": ["birefringence: LDA, of the electrons alone, at long wavelengths; in size", "refractive index: LDA, of the electrons alone, at long wavelengths"], "in_general": "Perturbation theory gives the electronic permittivity and, except in most magnets, the Born charges. Where it can't take the ground state's functional, another stands in. Harmonic vibrations give the ions' part. Against measurements, r²SCAN's electronic permittivity was typically 5% off (HSE06's 2%), at worst 31% high or 66% low, and the top frequency 3%. Across 120 crystals, r²SCAN's static permittivity was typically 4% off below 20, and 21% above. Our DFT code gives the electrons' response and force constants. A repeat uses VASP. Our own scripts take slopes where runs give only forces or Berry phases, impose symmetry and sum rules, find the modes, and apply Gonze and Lee's formulas.", "caveats": ["In our tests r²SCAN's ε∞ was 7% above measurement in GaAs, but 29% in Cu₂O, whose band edge has d states."]}, "notes": ["Our DFT code calculated the response to a field and the vibrations at Γ by perturbation theory in LDA, for the relaxed crystal. The k-mesh may be coarse for the vibrations. It wasn't refined further, since a small error in their forces would change the static permittivity by under 4%."], "caution": "Some of these results are doubtful; see the notes after them.", "structure": {"cell": {"a": 3.852, "b": 10.156, "c": 10.173}, "sites": [["Ta", "4c", 0, 0.199, 0.25], ["Ta", "8f", 0, 0.1337, 0.5595], ["N", "4c", 0, 0.7647, 0.25], ["N", "8f", 0, 0.0471, 0.12], ["N", "8f", 0, 0.3084, 0.0732]], "relaxed_in": "LDA", "starting_structure": "a measured one from the Crystallography Open Database"}, "values": {"electronic_permittivity": 10.95, "static_permittivity": 41.3, "refractive_index": 3.309, "birefringence": 0.106, "lowest_optical_vibration_at_Γ_in_cm⁻¹": 85, "highest_vibration_at_Γ_without_the_longitudinal_shift_in_cm⁻¹": 899, "highest_vibration_at_Γ_with_the_longitudinal_shift_in_cm⁻¹": 949}, "notes_on_the_results": {"notes": ["Electronic permittivity ε∞, with the ions held: 11.28 along a, 10.99 along b and 10.58 along c, with a mean of 10.95. Well below the gap and above the vibrations, the mean gives a refractive index of 3.309, and the birefringence is 0.106. In LDA, whose gaps are usually too narrow, the least direct gap is only 1.38 eV, so the index and the figures that follow from it may be too large. In our tests r²SCAN's ε∞ was 7% above measurement in GaAs, but 29% in Cu₂O, whose band edge has d states.", "Born charges in e, as means over directions: Ta1 +7.55 (principal values +6.65, +7.21 and +8.80), Ta2 +6.95 (principal values +5.57, +7.32 and +7.95), N1 −4.41 (principal values −6.45, −4.13 and −2.67), N2 −4.06 (principal values −6.86, −4.26 and −1.07), N3 −4.45 (principal values −6.64, −3.63 and −3.10).", "Static permittivity, with the ions free and the cell held: 35.2 along a, 37.7 along b and 51.1 along c, with a mean of 41.3. Of the 30.4 that the ions add to the mean, 6.70 comes from the vibration at 484 cm⁻¹ (kinetic energy 94% N), 6.36 from that at 335 cm⁻¹ (92% N) and 6.02 from that at 289 cm⁻¹ (89% N and 11% Ta). The lowest vibration that adds 0.1 or more is at 93 cm⁻¹ (93% Ta), and adds 2.33. The polar vibrations' mean frequency, weighted by what each adds and taken over inverse squares, is 241 cm⁻¹.", "Optical vibrations at Γ, without the longitudinal shift, run from 85 to 899 cm⁻¹, and number 45. The lowest one's kinetic energy is 92% Ta, and the highest one's 100% N. With the field that a long polar wave brings, the highest frequency in any direction is 949 cm⁻¹."], "on_the_method": {"caveats": ["In LDA, whose gaps are usually too narrow, the least direct gap is only 1.38 eV, so the index and the figures that follow from it may be too large."]}}, "run_times": {"this_calculation": ["Our DFT code, LDA DFPT Γ-point phonons, permittivity and Born charges with their ground state (16 atoms, 108 k-points, 750-point k-mesh for the density and further k-points of its own for the field's response): 1.8 min on 16 vCPUs (Intel Xeon)."]}}